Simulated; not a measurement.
{"material": "amorphous SiO₂/largely crystalline HfO₂ with an oxide layer of 75% Mg and 25% V", "family": "dipole layers between amorphous silica and largely crystalline hafnia", "design": {"dopant": "V", "codopant": "Mg", "share": 75}, "added_cations_1e14_per_cm2": {"Mg": 5.44, "V": 1.81}, "method": "Learned potentials made this structure. NEP89 quenched the two films, and PET-MAD relaxed them, and then, with every mass set to 25 u, melted the middle of the stack at 5000 K, held it at 3200 K for 4.5 ps, cooled it to 1400 K in 9 ps and then to 100 K, and relaxed it. r²SCAN at 500 eV (PAW, Γ point, dipole correction) then relaxed it for up to 12 steps, towards 0.12 eV/Å. Atoms tagged 0 stayed where the potentials put them, and those tagged 2 moved as one body. The undoped stacks' and crystalline oxides' values were calculated beforehand in the DFT code, with the same PAW files. A threshold shift is the vacuum step of a blank, which is the same stack with a layer of HfO₂, less this stack's.", "check_against_measurements": "This method missed its check: for six elements, differences between mean shifts were 0.32 V off, where 0.25 was allowed and predicting no change gives 0.44. That supports a large change's direction, and not its size. The other quantities are unchecked. No measured shift was compared for V.", "limits": "There is no silicon channel, gate metal or fixed charge, and the layer was put at the interface by hand. The potentials have no explicit long-range electrostatics. PET-MAD's energies favour large dipoles more than r²SCAN's do, so it probably exaggerates differences between layers. The slab's free faces can set its gap. The melt's height is fixed by an assumed volume for each oxide, which the added thickness mostly repeats.", "note": "This is one small glass. Its step scatters from glass to glass by 0.6 to 1.2 V, depending on the layer, so only the mean of many is a prediction. A state's shares are as the DFT code divides it among the atoms, and another division would give other shares.", "zero_of_the_shifts": "The blank only adds HfO₂ to HfO₂, which should shift nothing, yet its vacuum step lies 0.26 ± 0.05 V from that of the stack with no layer, for an unknown cause. So the zero of these shifts is unsure by about that much, and those from the blank were mostly more negative than the measured ones.", "threshold_shift_of_all_cells_V": {"mean": -0.298, "standard_error": 0.081, "cells": 127, "mean_from_the_stack_with_no_layer": -0.029}, "r2SCAN": {"vacuum_step_hafnia_less_silica_eV": -1.485, "slab_gap_eV": 1.054, "highest_filled_state_shares": {"O": 0.94, "Si": 0.04, "Hf": 0.0, "Mg": 0.02, "V": 0.0}, "lowest_empty_state_shares": {"O": 0.24, "Si": 0.01, "Hf": 0.02, "Mg": 0.0, "V": 0.73}, "threshold_shift_V": 0.519, "largest_force_left_eV_per_angstrom": 0.082, "dopants": {"Mg": {"effective_coordination_number": 3.78, "oxygen_bond_angstrom": 2.002, "share_of_its_oxygens_on_Si": 0.5, "share_of_its_oxygens_on_Hf": 0.44}, "V": {"effective_coordination_number": 4.11, "oxygen_bond_angstrom": 1.753, "share_of_its_oxygens_on_Si": 0.2, "share_of_its_oxygens_on_Hf": 0.7}}, "Si_O_Si_bridges": 41, "oxygens_on_one_Si": 14, "O_O_bonds": 0}, "HSE06_on_that_structure": {"vacuum_step_hafnia_less_silica_eV": -1.612, "slab_gap_eV": 2.322}, "structure_from_the_learned_potentials": {"cell_angstrom": [10.5, 10.5, 29.0], "elements": "O Si Si Si O O O Si O O O O O O O Si O O Si Si O O Si O O Si O O Si O Si O Si O Si O O O Si O O O O O Si Si O O O Si O O O O Si O O Si O O O O O Si O Si O Si Si Si O O O O Hf O O O Hf Hf O Hf O Hf Hf O O Hf O O O O Hf O O O O Hf Hf O O O Hf O O Hf O O O O Hf O Hf Hf O O Hf Hf Hf O O O O O O O O O Hf O O Hf Hf Hf Hf O O O O Hf O O O O O O O Mg O O Mg O O O O Mg V V O O Mg Mg Mg", "tags": "0001010110010101001110110111000101111000000100001001010101111010110001011212121111122222121211121222222211212221121212112122121111212212112221111111111111111111111", "positions_angstrom": [[7.743, 0.365, 5.8], [9.655, 6.299, 8.418], [7.18, 1.645, 6.675], [8.524, 7.09, 11.231], [1.966, 5.513, 6.002], [2.751, 3.966, 9.962], [10.245, 7.582, 7.633], [2.706, 9.862, 10.476], [2.814, 3.686, 12.706], [6.762, 8.245, 5.605], [7.498, 1.3, 8.253], [9.465, 0.766, 10.529], [8.402, 5.485, 7.768], [9.026, 8.629, 11.229], [0.429, 5.288, 8.34], [8.893, 9.78, 14.34], [3.124, 0.401, 7.026], [3.268, 7.054, 7.764], [1.276, 8.597, 14.007], [1.943, 3.784, 11.344], [6.925, 6.96, 11.241], [9.973, 4.476, 6.048], [6.08, 9.361, 14.525], [4.441, 6.254, 12.394], [5.882, 6.712, 7.593], [0.32, 6.027, 12.8], [4.763, 5.618, 14.895], [7.127, 10.176, 10.428], [1.796, 0.036, 7.896], [5.55, 1.588, 6.475], [4.544, 6.226, 8.351], [3.31, 8.576, 11.211], [3.195, 3.532, 8.442], [9.228, 6.526, 9.915], [2.072, 0.804, 14.849], [9.154, 0.589, 15.287], [9.265, 6.317, 12.464], [1.057, 1.199, 8.79], [6.973, 10.341, 8.802], [4.412, 6.795, 5.466], [4.245, 4.676, 7.968], [9.366, 8.758, 5.614], [4.045, 2.17, 8.551], [5.894, 9.196, 12.985], [7.913, 9.271, 6.194], [8.308, 4.665, 6.371], [7.144, 5.593, 5.567], [2.264, 9.379, 8.942], [0.836, 2.602, 11.104], [2.872, 6.86, 6.186], [5.365, 10.351, 8.444], [4.738, 6.399, 9.926], [7.734, 9.245, 7.843], [3.864, 0.436, 10.645], [6.051, 6.814, 5.981], [7.656, 8.911, 14.929], [7.751, 3.126, 6.345], [8.573, 10.16, 11.306], [10.2, 8.821, 14.402], [3.14, 2.042, 18.509], [7.916, 5.908, 16.342], [1.903, 3.441, 7.43], [1.16, 7.486, 12.75], [0.908, 4.65, 6.908], [1.193, 5.296, 11.581], [5.598, 5.951, 11.292], [0.64, 10.018, 6.925], [0.274, 8.526, 6.434], [4.538, 0.976, 7.593], [0.551, 1.167, 10.363], [1.712, 7.989, 5.796], [8.55, 10.468, 12.896], [5.99, 4.452, 11.581], [2.159, 5.614, 21.713], [9.782, 2.16, 19.413], [10.132, 2.118, 21.506], [5.984, 3.406, 14.71], [2.16, 9.114, 21.716], [1.949, 0.443, 18.181], [1.915, 3.922, 17.941], [5.971, 3.942, 19.878], [6.174, 4.915, 16.127], [3.634, 7.368, 19.72], [3.625, 9.113, 23.113], [6.29, 0.37, 22.011], [7.405, 2.121, 21.714], [4.877, 5.619, 21.529], [6.29, 7.368, 22.012], [8.682, 1.75, 17.545], [4.92, 0.367, 23.486], [3.35, 4.587, 19.111], [7.735, 3.87, 23.53], [5.03, 2.336, 19.088], [8.677, 3.818, 19.404], [0.734, 3.773, 19.84], [7.402, 9.119, 21.716], [6.138, 7.295, 19.945], [3.625, 2.112, 23.113], [8.882, 2.118, 23.094], [10.174, 7.368, 23.461], [7.734, 0.371, 23.529], [10.13, 5.617, 21.506], [3.624, 5.613, 23.111], [4.877, 9.118, 21.53], [2.531, 4.209, 16.162], [7.422, 0.18, 18.123], [2.477, 7.362, 23.53], [8.687, 0.32, 19.704], [2.477, 3.863, 23.529], [4.92, 7.364, 23.486], [1.045, 0.363, 21.994], [8.891, 7.2, 19.065], [9.82, 9.014, 19.326], [1.045, 3.863, 21.991], [5.72, 1.181, 17.535], [2.477, 0.362, 23.534], [5.126, 1.959, 15.707], [8.882, 5.617, 23.094], [9.798, 5.407, 19.396], [5.376, 3.524, 17.319], [10.175, 3.865, 23.462], [2.455, 6.881, 17.485], [10.172, 0.368, 23.462], [4.92, 3.866, 23.488], [8.833, 9.339, 17.595], [4.878, 2.12, 21.53], [5.934, 0.406, 19.828], [6.049, 0.414, 15.005], [5.094, 8.96, 19.453], [0.905, 7.257, 19.839], [2.16, 2.112, 21.716], [4.949, 5.645, 19.376], [1.044, 7.364, 21.992], [8.881, 9.117, 23.094], [3.856, 7.039, 15.856], [7.404, 5.618, 21.714], [5.212, 6.294, 17.408], [3.32, 9.512, 18.65], [7.735, 7.368, 23.528], [6.29, 3.869, 22.012], [10.13, 9.118, 21.506], [0.595, 2.133, 17.628], [0.764, 0.495, 19.835], [6.341, 8.978, 17.932], [0.872, 1.942, 14.898], [5.064, 8.483, 15.442], [1.295, 10.443, 11.099], [2.819, 6.833, 11.602], [0.21, 5.127, 17.623], [2.207, 7.78, 15.012], [9.757, 5.296, 15.863], [9.255, 3.365, 15.577], [2.096, 0.091, 16.277], [1.868, 10.1, 13.76], [3.409, 1.706, 14.708], [4.797, 4.372, 13.162], [9.812, 1.952, 16.123], [2.219, 7.85, 18.783], [0.43, 5.232, 14.193], [0.956, 9.064, 18.155], [5.059, 9.65, 11.419], [7.726, 7.644, 17.36], [1.836, 3.698, 14.45]]}, "structure_after_r2SCAN": {"cell_angstrom": [10.5, 10.5, 29.0], "elements": "O Si Si Si O O O Si O O O O O O O Si O O Si Si O O Si O O Si O O Si O Si O Si O Si O O O Si O O O O O Si Si O O O Si O O O O Si O O Si O O O O O Si O Si O Si Si Si O O O O Hf O O O Hf Hf O Hf O Hf Hf O O Hf O O O O Hf O O O O Hf Hf O O O Hf O O Hf O O O O Hf O Hf Hf O O Hf Hf Hf O O O O O O O O O Hf O O Hf Hf Hf Hf O O O O Hf O O O O O O O Mg O O Mg O O O O Mg V V O O Mg Mg Mg", "tags": "0001010110010101001110110111000101111000000100001001010101111010110001011212121111122222121211121222222211212221121212112122121111212212112221111111111111111111111", "positions_angstrom": [[7.743, 0.365, 5.8], [9.655, 6.299, 8.418], [7.18, 1.645, 6.675], [8.525, 7.031, 11.247], [1.966, 5.513, 6.002], [2.742, 3.932, 9.968], [10.245, 7.582, 7.633], [2.661, 9.851, 10.483], [2.79, 3.55, 12.708], [6.762, 8.245, 5.605], [7.498, 1.3, 8.253], [9.428, 0.714, 10.47], [8.402, 5.485, 7.768], [8.991, 8.579, 11.242], [0.429, 5.288, 8.34], [8.904, 9.621, 14.262], [3.124, 0.401, 7.026], [3.268, 7.054, 7.764], [1.258, 8.446, 13.981], [1.928, 3.685, 11.339], [6.928, 6.883, 11.289], [9.973, 4.476, 6.048], [6.1, 9.404, 14.542], [4.445, 6.183, 12.396], [5.882, 6.712, 7.593], [0.324, 5.908, 12.799], [4.646, 5.596, 14.911], [7.104, 10.147, 10.426], [1.796, 0.036, 7.896], [5.55, 1.588, 6.475], [4.544, 6.226, 8.351], [3.327, 8.586, 11.207], [3.195, 3.532, 8.442], [9.232, 6.501, 9.918], [2.014, 0.603, 14.819], [9.229, 0.347, 15.289], [9.277, 6.24, 12.461], [1.057, 1.199, 8.79], [6.973, 10.341, 8.802], [4.412, 6.795, 5.466], [4.245, 4.676, 7.968], [9.366, 8.758, 5.614], [4.045, 2.17, 8.551], [5.804, 9.487, 13.015], [7.913, 9.271, 6.194], [8.308, 4.665, 6.371], [7.144, 5.593, 5.567], [2.264, 9.379, 8.942], [0.812, 2.521, 11.108], [2.872, 6.86, 6.186], [5.365, 10.351, 8.444], [4.731, 6.387, 9.931], [7.734, 9.245, 7.843], [3.74, 0.501, 10.649], [6.051, 6.814, 5.981], [7.63, 8.766, 14.767], [7.751, 3.126, 6.345], [8.559, 10.121, 11.287], [10.169, 8.609, 14.325], [3.011, 1.702, 18.474], [7.85, 5.712, 16.358], [1.903, 3.441, 7.43], [1.204, 7.336, 12.733], [0.908, 4.65, 6.908], [1.162, 5.166, 11.585], [5.595, 5.884, 11.284], [0.64, 10.018, 6.925], [0.274, 8.526, 6.434], [4.538, 0.976, 7.593], [0.514, 1.109, 10.345], [1.712, 7.989, 5.796], [8.605, 10.432, 12.872], [5.953, 4.369, 11.53], [2.076, 5.355, 21.685], [9.694, 1.908, 19.377], [10.049, 1.86, 21.478], [5.816, 3.321, 14.666], [2.077, 8.856, 21.688], [1.84, 0.12, 18.126], [1.883, 3.597, 17.929], [5.956, 3.729, 19.875], [6.073, 4.8, 16.088], [3.555, 7.075, 19.696], [3.542, 8.854, 23.085], [6.207, 0.112, 21.983], [7.322, 1.863, 21.686], [4.794, 5.361, 21.501], [6.207, 7.109, 21.984], [8.61, 1.531, 17.483], [4.837, 0.108, 23.458], [3.447, 4.097, 19.104], [7.653, 3.612, 23.502], [4.855, 2.205, 19.126], [8.642, 3.581, 19.373], [0.697, 3.527, 19.819], [7.319, 8.861, 21.688], [6.077, 7.062, 19.907], [3.542, 1.854, 23.085], [8.799, 1.86, 23.066], [10.092, 7.11, 23.433], [7.651, 0.112, 23.501], [10.048, 5.359, 21.478], [3.541, 5.355, 23.083], [4.794, 8.86, 21.502], [2.579, 3.728, 16.17], [7.267, 0.01, 18.073], [2.394, 7.104, 23.502], [8.554, 0.122, 19.664], [2.394, 3.605, 23.501], [4.838, 7.106, 23.459], [0.963, 0.105, 21.966], [8.846, 6.953, 19.089], [9.69, 8.822, 19.29], [0.962, 3.605, 21.964], [5.565, 1.072, 17.608], [2.394, 0.104, 23.506], [5.072, 1.852, 15.749], [8.799, 5.359, 23.066], [9.775, 5.159, 19.355], [5.376, 3.409, 17.305], [10.093, 3.606, 23.434], [2.411, 6.56, 17.432], [10.09, 0.109, 23.434], [4.838, 3.608, 23.46], [8.685, 9.107, 17.597], [4.795, 1.862, 21.502], [5.824, 0.136, 19.823], [6.258, 0.365, 15.27], [4.99, 8.724, 19.426], [0.888, 6.888, 19.807], [2.077, 1.853, 21.688], [4.914, 5.402, 19.352], [0.962, 7.106, 21.964], [8.798, 8.859, 23.066], [3.87, 7.056, 15.876], [7.321, 5.36, 21.687], [5.184, 6.179, 17.424], [3.225, 9.171, 18.527], [7.652, 7.109, 23.5], [6.207, 3.61, 21.984], [10.048, 8.859, 21.478], [0.516, 1.891, 17.608], [0.65, 0.206, 19.784], [6.211, 8.79, 17.899], [0.877, 1.797, 14.845], [5.048, 8.499, 15.396], [1.212, 10.355, 11.076], [2.87, 6.814, 11.55], [0.197, 4.852, 17.581], [2.186, 7.674, 15.028], [9.689, 5.106, 15.855], [9.23, 3.16, 15.512], [1.835, -0.16, 16.217], [1.819, 9.942, 13.684], [3.462, 1.306, 14.744], [4.744, 4.257, 13.105], [9.787, 1.757, 16.099], [2.136, 7.527, 18.734], [0.412, 5.111, 14.2], [0.844, 8.73, 18.142], [5.022, 9.791, 11.394], [7.588, 7.379, 17.486], [1.771, 3.566, 14.435]]}, "run_times": ["melt and quench of 2 cells with the learned potential PET-MAD, 64 runs (163 atoms): 3,228 to 6,364 s each on 4 vCPUs (AMD EPYC, Intel Xeon).", "r²SCAN relaxation, 128 runs (163 atoms): 107 to 753 s each on 16 vCPUs (AMD EPYC, Intel Xeon).", "HSE06 single point, 4 runs (163 atoms): 547 to 902 s each on 16 vCPUs (AMD EPYC, Intel Xeon)."]}